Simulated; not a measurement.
{"formula": "Ca2Ag3Au2", "space_group": "C2/m", "property": "relaxed structure and formation energy", "method": {"name": "r²SCAN", "program": "dft", "known_error": "On alloys and other crystals with few anions or none in our tests, it missed measured formation enthalpies by 0.05 eV per atom and volumes by 1.5% on average. Its competing phases and elements may have used any of our builds. Put on one zero, their energies agreed within 0.13 meV per atom in nine of ten, but about one magnetic run in fifty ended in another state."}, "notes": ["A learned potential took the relaxation's first steps, and DFT finished it. No distortion of lower symmetry was looked for, except any that an order of spins or orbitals brings, so the crystal may be unstable against one.", "The values with spin–orbit coupling rest on a further run, with no atom moved. All the others leave it out.", "The hull is built from a list of measured and predicted phases of these elements, in the same method. Most of those were relaxed by a learned potential and then loosely by DFT, which in a few left the potential's cell as it was.", "In our tests the cohesive energies of 22 transition metals missed by 0.4 eV per atom on average, and a compound carries its elements' errors in proportion.", "The states at the Fermi level are averaged over about 0.1 eV.", "A label such as Ag1 counts that element's sites, in the structure's order.", "The formation energy is relative to fcc Ca, fcc Ag and fcc Au."], "values": {"formation_energy_eV_per_atom": -0.453, "energy_above_hull_meV_per_atom": 43, "cohesive_energy_eV_per_atom": 3.26, "band_gap_eV": 0.0, "states_at_fermi_level_per_eV_per_atom": 0.32, "unenhanced_sommerfeld_coefficient_mJ_per_K2_per_mol_of_atoms": 0.76, "density_g_per_cm3": 8.69, "volume_Å3_per_atom": 21.79, "magnetic_order": "none", "formation_energy_with_spin_orbit_eV_per_atom": -0.456, "band_gap_with_spin_orbit_eV": 0.0, "states_at_fermi_level_with_spin_orbit_per_eV_per_atom": 0.33, "dimensions_of_bonding": 3, "is_polar": false, "nearest_neighbours_Å": {"Au–Au": 2.77, "Ag–Ag": 2.8, "Ag–Au": 2.82, "Ca–Au": 2.93}, "neighbours": {"Ca": "5 Au (1 at 2.93, 2 at 3.02 and 2 at 3.15 Å) and 6 Ag at 3.28 to 3.40 Å", "Ag1": "2 Au at 2.82 Å, 6 Ag (4 at 2.99 and 2 at 3.20 Å) and 4 Ca at 3.28 Å [cuboctahedron]", "Ag2": "5 Ag (2 at 2.80, 2 at 2.99 and 1 at 3.20 Å), 2 Au at 2.82 Å and 4 Ca (1 at 3.31, 2 at 3.34 and 1 at 3.40 Å)", "Au": "1 Au at 2.77 Å, 3 Ag at 2.82 Å and 5 Ca (1 at 2.93, 2 at 3.02 and 2 at 3.15 Å)"}, "shortest_distances_of_other_pairs_Å": {"Ca–Ca": 3.68}, "lowest_mixture_of_other_formulas": [{"formula": "CaAgAu", "space_group": "Pnma", "share_of_atoms": 0.857, "formation_energy_eV_per_atom": -0.579, "structure_is_by_analogy": true}, {"formula": "Ag", "share_of_atoms": 0.143}], "energy_above_that_mixture_meV_per_atom": 43}, "structure": {"cell": {"a": 10.273, "b": 4.106, "c": 7.267, "beta": 95.61}, "sites": [["Ca", "4i", 0.3816, 0, 0.6745], ["Ag", "2a", 0, 0, 0], ["Ag", "4i", 0.3096, 0, 0.1088], ["Au", "4i", 0.0953, 0, 0.6486]], "relaxed_in": "r²SCAN", "before_relaxation": {"source": "a calculated one from the Alexandria database", "space_group": "C2/m", "cell": {"a": 10.311, "b": 4.176, "c": 7.296, "beta": 94.16}, "sites": [["Ca", "4i", 0.3833, 0, 0.6786], ["Ag", "2a", 0, 0, 0], ["Ag", "4i", 0.3084, 0, 0.1122], ["Au", "4i", 0.0967, 0, 0.6443]]}}, "notes_on_the_results": {"notes": ["Another structure of this formula, one from Alexandria in space group C2/m too but with its atoms arranged differently, lies 21 meV per atom below the crystal. That structure has a formation energy of −0.474 eV per atom and 21.7 Å³ per atom, and is listed with 7 atoms in its primitive cell. On its own mesh of k-points, that structure's gap is zero in r²SCAN.", "No lower state came from starting with parallel spins."]}, "run_times": {"relaxation_and_ground_state": ["The learned potential PET-MAD, first guess at the structure, which DFT may not use (7 atoms): 12 s on 4 vCPUs (AMD EPYC).", "r²SCAN single point, 5 runs (7 atoms): from 11 s (225 k-points, light settings) to 41 s (576 k-points) on 4 vCPUs (Intel Xeon), summing to 2.2 min.", "r²SCAN relaxation (7 atoms, 240 k-points, 6 steps): 15 s on 16 vCPUs (Intel Xeon).", "r²SCAN single point with band energies (7 atoms, 300 k-points, bands at 424 k-points): 9 s on 16 vCPUs (AMD EPYC).", "r²SCAN single point with density of states (7 atoms, 144 k-points, 1,152-point k-mesh for the density of states): 7 s on 16 vCPUs (AMD EPYC).", "r²SCAN+SOC single point with density of states (7 atoms, 144 k-points, 1,152-point k-mesh for the density of states): 26 s on 16 vCPUs (AMD EPYC).", "Together these used 25 vCPU-minutes."]}}